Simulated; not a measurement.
{"formula": "PaHIBr", "space_group": "R3m", "property": "plasma frequency and Fermi velocity", "method": {"name": "r²SCAN+rVV10", "program": "The DFT code and BoltzTraP2 26.3.1", "known_error": "In our tests on 28 metals, its plasma frequencies missed the measured ones by 13% in the median and were mostly too high, most of all in the magnets Fe and FeSn, at 1.7 and 2.6 times the measured."}, "notes": ["BoltzTraP2 interpolated the bands from 540 irreducible k-points. The sums over the Fermi surface are at 300 K, without spin–orbit coupling. The plasma frequency is Drude's, unscreened. All electrons are taken to have one mean free path λ, which isn't calculated. Correlations that make electrons heavier are left out.", "In reality an actinide's 5f bands are much changed by spin–orbit coupling and by correlation, which are left out, so these figures are only a rough guide wherever those bands reach the Fermi level.", "These are the figures of the magnetic order that is given, and can change much with that order.", "The remaining notes are on the crystal's structure and ground state.", "Few compounds of Pa have been made, so a missing competing phase is likelier than usual.", "A partly filled 5f shell has several states in r²SCAN, and a calculation can end in one that is up to 0.1 eV per atom above the lowest, with another gap and another ranking of the magnetic orders. In our tests, r²SCAN's volumes for metals with moments on uranium, plutonium or americium ran from 6% too small to 15% too large.", "The ground state's moments on protactinium are the spins alone, without the orbital moments that spin–orbit coupling brings. The real moments on protactinium, and their order, may be quite different, and in many such metals they vanish.", "DFT can miss strong correlation in the 5f bands of protactinium, so the real states at the Fermi level may be quite different.", "Without a U, r²SCAN+rVV10 can turn an insulating oxide or halide with moments into a metal.", "r²SCAN+rVV10 can give a metal moments that are too large, or that the real one lacks, and can choose the wrong order."], "caution": "Some of these results are doubtful; see the notes after them.", "structure": {"cell": {"a": 3.923, "c": 22.762}, "sites": [["Pa", "3a", 0, 0, 0], ["H", "3a", 0, 0, 0.3344], ["I", "3a", 0, 0, 0.7657], ["Br", "3a", 0, 0, 0.5778]], "relaxed_in": "r²SCAN+rVV10", "starting_structure": "a calculated one from the Alexandria database"}, "values": {"plasma_frequency_eV": 0.3, "rms_fermi_velocity_1e5_m_per_s": 1.29, "resistivity_times_mean_free_path_1e-16_ohm_m2": 759, "lowest_plasma_frequency_eV": 0.02, "highest_plasma_frequency_eV": 0.37, "resistivity_times_mean_free_path_along_best_axis_1e-16_ohm_m2": 507, "resistivity_times_mean_free_path_along_worst_axis_1e-16_ohm_m2": null, "spin_polarisation_of_current_percent": 100}, "ground_state": {"method": "r²SCAN+rVV10", "program": "dft", "energy_above_hull_meV_per_atom": 5, "magnetic_order": "ferromagnetic", "kind_of_order_is_decided_in_this_method": false}, "notes_on_the_results": {"notes": ["The plasma frequency is 0.37 eV in the ab plane and 0.02 along c, with a root mean square of 0.30.", "The resistivity times λ is 507 × 10⁻¹⁶ Ω m² in the ab plane and over 100000 along c, with a harmonic mean of 759. A product of over 999 isn't given as a value, since it is only rough, and the k-mesh's noise can make it far too low.", "The mean plasma frequency is 0.30 eV for the majority spin and 0.00 eV for the minority spin, which add in squares. In these sums the two spins have 0.05 and 0.00 states per eV and atom. With one relaxation time, the current's spin polarisation is 100%, in favour of the majority spin.", "A plasma frequency under 0.2 eV may be mostly the k-mesh's noise.", "In this method it has few carriers, whose number rests on a slight overlap of the bands, so these figures are only rough.", "The remaining notes are on the crystal's structure and ground state.", "The magnetic order is undecided, since the lowest states are too close to rank with confidence."]}, "run_times": {"this_property": ["r²SCAN+rVV10 single point with band energies, 5 runs (4 atoms, 2,646 k-points, spin-polarised): from 10 s (bands at 80 k-points) to 21 s (bands at 540 k-points) on 16 vCPUs (AMD EPYC), summing to 73 s.", "BoltzTraP2, band interpolation and Boltzmann transport, 3 runs (4 atoms, 5 bands): from 4 s (80 irreducible k-points) to 6 s (540 irreducible k-points) on 4 vCPUs (AMD EPYC), summing to 15 s.", "Together these used 20 vCPU-minutes."]}}